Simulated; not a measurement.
{"formula": "Ac4Bi2N2S", "space_group": "C2/m", "property": "relaxed structure and formation energy", "method": {"name": "r²SCAN+rVV10", "program": "dft", "known_error": "On compounds with a large volume per atom in our tests, it missed measured formation enthalpies by 0.06 eV per atom and volumes by 1.7% on average."}, "notes": ["The hull is built from a list of measured and predicted phases of these elements, in the same method. Most of those were relaxed by a learned potential and then loosely by DFT, which in a few left the potential's cell as it was.", "Without spin–orbit coupling, which lowers free atoms of Tl, Pb, Bi and Po, the cohesive energy is too high.", "The states at the Fermi level are averaged over about 0.1 eV.", "A label such as Ac1 counts that element's sites, in the structure's order.", "Our list of phases has no other structure of this formula, so none was compared.", "Actinium has no stable isotope, so this crystal is radioactive."], "caution": "Some of these results are doubtful; see the notes after them.", "values": {"formation_energy_eV_per_atom": -1.53, "energy_above_hull_meV_per_atom": 17, "cohesive_energy_eV_per_atom": 5.21, "band_gap_eV": 0.0, "states_at_fermi_level_per_eV_per_atom": 0.16, "unenhanced_sommerfeld_coefficient_mJ_per_K2_per_mol_of_atoms": 0.38, "density_g_per_cm3": 8.43, "volume_Å3_per_atom": 30.36, "magnetic_order": "none", "formation_energy_with_spin_orbit_eV_per_atom": -1.533, "band_gap_with_spin_orbit_eV": 0.0, "states_at_fermi_level_with_spin_orbit_per_eV_per_atom": 0.17, "dimensions_of_bonding": 3, "is_polar": false, "nearest_neighbours_Å": {"Ac–N": 2.38, "Ac–S": 3.01, "Bi–Bi": 3.17}, "neighbours": {"Bi": "1 Bi at 3.17 Å and 6 Ac (2 at 3.56, 2 at 3.57 and 2 at 3.78 Å) [1 more Ac at 4.14 Å]", "Ac1": "3 N (1 at 2.45 and 2 at 2.58 Å), 1 S at 3.10 Å, 3 Bi (2 at 3.78 and 1 at 4.14 Å) and 5 Ac (2 at 3.80, 1 at 3.90 and 2 at 4.12 Å) [1 more Bi at 4.72 Å]", "Ac2": "1 N at 2.38 Å, 2 S at 3.01 Å, 4 Bi (2 at 3.56 and 2 at 3.57 Å) and 4 Ac (1 at 3.90, 1 at 3.94 and 2 at 4.12 Å)", "N": "4 Ac (1 at 2.38, 1 at 2.45 and 2 at 2.58 Å)", "S": "6 Ac (4 at 3.01 and 2 at 3.10 Å) [SAc₆ octahedron, angles 82 to 98°]"}, "lowest_mixture_of_other_formulas": [{"formula": "Ac2BiN", "space_group": "P4/nmm", "share_of_atoms": 0.593, "formation_energy_eV_per_atom": -1.405, "structure_is_by_analogy": true}, {"formula": "Ac4N2S3", "space_group": "C2/c", "share_of_atoms": 0.333, "formation_energy_eV_per_atom": -2.144, "structure_is_by_analogy": true}, {"formula": "Bi", "share_of_atoms": 0.074}], "energy_above_that_mixture_meV_per_atom": 17}, "structure": {"cell": {"a": 15.419, "b": 4.548, "c": 8.316, "beta": 110.47}, "sites": [["Bi", "4i", 0.1087, 0, 0.5435], ["Ac", "4i", 0.2142, 0, 0.1491], ["Ac", "4i", 0.4777, 0, 0.2193], ["N", "4i", 0.328, 0, 0.0038], ["S", "2a", 0, 0, 0]], "relaxed_in": "r²SCAN+rVV10", "before_relaxation": {"source": "a calculated one from the Alexandria database", "space_group": "C2/m", "cell": {"a": 15.96, "b": 4.455, "c": 8.606, "beta": 111.82}, "sites": [["Bi", "4i", 0.1072, 0, 0.5398], ["Ac", "4i", 0.2151, 0, 0.1452], ["Ac", "4i", 0.4744, 0, 0.2174], ["N", "4i", 0.3262, 0, 0.0105], ["S", "2a", 0, 0, 0]]}}, "notes_on_the_results": {"notes": ["DFT reaches this structure both by itself and after a learned potential has taken the relaxation's first steps. No distortion of lower symmetry was looked for, except any that an order of spins or orbitals brings, so the crystal may be unstable against one.", "The values with spin–orbit coupling rest on a further run, with no atom moved. All the others leave it out. The coupling's change in the states at the Fermi level is only rough, above all near a band's edge, since its tetrahedra aren't corrected for the bands' curvature. The states vary steeply with energy near the Fermi level, so their average can be far from the density at that level itself.", "Through its 3 N and 1 S, Ac1 shares edges with 4 Ac, and corners with 6 Ac (Ac–N/S–Ac 95 to 180°). Through its 1 N and 2 S, Ac2 shares edges with 3 Ac, and corners with 7 Ac (Ac–N/S–Ac 95 to 180°). That count leaves out Bi.", "The formation energy is relative to rhombohedral Bi, fcc Ac, N₂ molecules and orthorhombic S₈.", "No lower state came from starting with parallel spins.", "It has no gap, as the valence and conduction bands overlap, by at least 0.24 eV.", "With spin–orbit coupling it has no gap, as the valence and conduction bands overlap by at least 0.19 eV. Without it there is none, as they overlap by at least 0.24 eV. The two overlaps come from different k-points, so a change in them needn't all be the coupling's.", "Its bands, in r²SCAN+rVV10, touch or overlap only slightly, and that functional can close a real gap."]}, "run_times": {"relaxation_and_ground_state": ["The learned potential PET-MAD, first guess at the structure, which DFT may not use (9 atoms): 17 s on 4 vCPUs (AMD EPYC).", "r²SCAN+rVV10 single point, 3 runs (9 atoms): from 31 s (135 k-points, light settings) to 64 s (36 k-points, spin-polarised) on 4 vCPUs, summing to 2.4 min.", "r²SCAN+rVV10 single point, 3 runs (9 atoms): from 18 s (135 k-points, spin-polarised, light settings) to 39 s (384 k-points) on 16 vCPUs (Intel Xeon), summing to 95 s.", "r²SCAN+rVV10 relaxation, 2 runs (9 atoms): 34 s (60 k-points, 5 steps) and 7.6 min (144 k-points, 12 steps) on 16 vCPUs (Intel Xeon).", "r²SCAN+rVV10 single point with band energies, 3 runs (9 atoms, 200 k-points): from 17 s (bands at 26 k-points) to 44 s (bands at 239 k-points) on 16 vCPUs (Intel Xeon), summing to 79 s.", "r²SCAN+rVV10 single point with density of states (9 atoms, 80 k-points, 640-point k-mesh for the density of states): 76 s on 16 vCPUs (Intel Xeon).", "r²SCAN+rVV10+SOC single point with density of states (9 atoms, 80 k-points, 640-point k-mesh for the density of states): 5.3 min on 16 vCPUs (Intel Xeon).", "r²SCAN+rVV10+SOC single point with band energies (9 atoms, 80 k-points, bands at 13 k-points): 58 s on 16 vCPUs (Intel Xeon).", "Together these used 5.1 vCPU-hours."]}}